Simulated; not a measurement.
{"formula": "MoTe2", "space_group": "P-6m2", "property": "pair of antisites", "of": {"defect": "Mo and Te on each other's sites", "charge": 0}, "method": {"name": "r²SCAN+rVV10 supercell, relaxed in a fixed cell", "program": "dft", "known_error": "It wasn't checked against measurement; in our tests larger cells changed it by up to 0.52 eV, and may change it by more where the two atoms aren't neighbours or leave their sites."}, "notes": ["Two nearby atoms of unlike elements, from among Mo and Te, were exchanged in a supercell of 108 atoms that repeats every 10.6 Å, and all atoms were relaxed in the fixed cell.", "Only the neutral defect was calculated, though in a crystal with a gap a charged one may cost less.", "An element's sites are numbered in the order in which the structure lists them.", "The values leave out spin–orbit coupling.", "The remaining notes are on the crystal's structure and ground state.", "Without spin–orbit coupling, a narrow gap in r²SCAN+rVV10 of a compound of Sb, Te, Hg or Tl can be too wide as well as too narrow."], "values": {"energy_to_exchange_two_nearby_atoms_eV": 6.04}, "structure": {"cell": {"a": 3.547, "c": 28.715}, "sites": [["Mo", "1a", 0, 0, 0], ["Mo", "1d", "1/3", "2/3", 0.5], ["Mo", "2g", 0, 0, 0.2523], ["Te", "2g", 0, 0, 0.4376], ["Te", "2h", "1/3", "2/3", 0.0624], ["Te", "2i", "2/3", "1/3", 0.1899], ["Te", "2i", "2/3", "1/3", 0.3147]], "relaxed_in": "r²SCAN+rVV10", "starting_structure": "a calculated one from the Open Quantum Materials Database"}, "ground_state": {"method": "r²SCAN+rVV10", "program": "dft", "energy_above_hull_meV_per_atom": 8, "magnetic_order": "none"}, "notes_on_the_results": {"notes": ["The cheapest pair is Mo1–Te2 (2.72 Å), whose exchange takes 6.04 eV.", "The mean distance to the atoms that were nearest to each site goes from 2.72 to 3.14 Å with Te on Mo1's site (5 Te and 1 Mo, which end at 2.57 to 3.56 Å) and from 2.72 to 2.55 Å with Mo on Te2's site (1 Te and 2 Mo). Those atoms are each site's nearest before the swap, and needn't be so afterwards. The distances that shorten by 0.4 Å or more, to under 3.6 Å, are 2 Mo–Te from 3.55 to 2.72 Å, 2 Mo–Te from 3.55 to 2.99 Å, 1 Mo–Mo from 4.47 to 3.55 Å and 1 Mo–Te from 4.19 to 3.47 Å. In all, 1 Te and 1 Mo move by 1.2 to 1.3 Å.", "The exchanged atoms' moments: Mo +0.4 μB, against +0.0 on its own site. Each is counted in a sphere whose size follows the atom's shortest bond, so part of a change can come from that. The crystal's gap in r²SCAN+rVV10 is 0.94 eV, and the swap leaves 3.0 empty states in it, about 0.6 eV above the valence band. Further empty levels lie down to about 0.2 eV under the conduction band, and its filled levels lie up to about 0.1 eV above the valence band.", "A learned potential (PET-OMat) finds that Mo1–Te2 (2.72 Å) goes back, so DFT started that pair from the undistorted crystal. Also relaxed: Mo3–Te3 (2.72 Å), 0.01 eV higher; Mo2–Te1 (2.72 Å), 0.05 eV higher; Mo3–Te4 (2.72 Å), 0.12 eV higher; Mo1–Te2 (4.47 Å) from a pushed guess, 0.95 eV higher; Mo3–Te3 (4.47 Å) from a pushed guess, 1.02 eV higher; Mo2–Te1 (4.47 Å) from a pushed guess, 1.09 eV higher; Mo1–Te2 (4.47 Å) from its first guess, 1.32 eV higher; Mo3–Te3 (4.47 Å) from its first guess, 1.36 eV higher; Mo2–Te1 (4.47 Å) from its first guess, 1.43 eV higher. Further pairs were relaxed only with that potential, which puts Mo3–Te2 (5.82 Å), Mo2–Te4 (5.70 Å), Mo3–Te1 (5.32 Å) and Mo1–Te3 (5.82 Å) higher, though it can misrank them.", "The remaining notes are on the crystal's structure and ground state.", "The crystal lies 8 meV per atom above another structure of this formula, a measured one (COD 9009147) in space group P6_3/mmc."]}, "run_times": {"this_property": ["The learned potential PET-OMat, relaxations of a supercell with an antisite pair, 2 runs (108 atoms): 94 s (3 defect positions) and 1.8 min (8 defect positions) on 16 vCPUs.", "r²SCAN+rVV10 relaxation in a fixed cell, 15 runs (108 atoms, 9 k-points): from 4.5 min (10 steps) to 20 min (spin-polarised, 11 steps) on 16 vCPUs (Intel Xeon), summing to 2.2 h.", "r²SCAN+rVV10 single point, 17 runs (108 atoms): from 6.0 min (32 k-points) to 21 min (32 k-points, spin-polarised) on 16 vCPUs (Intel Xeon), summing to 3.3 h.", "r²SCAN+rVV10 single point, 2 runs (12 atoms): 18 s (81 k-points) and 41 s (288 k-points) on 4 vCPUs (Intel Xeon).", "Together these used 89 vCPU-hours.", "Its runs, timed or not, include those on the perfect crystal."]}}